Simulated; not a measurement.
{"formula": "Fe2MnGa", "space_group": "Fm-3m", "property": "relaxed structure and ground state", "method": {"name": "PBE", "program": "dft", "in_general": "The crystal is relaxed with density functional theory in a plane-wave PAW code, using PBE, a GGA functional, with spin. DFT starts from a learned potential's guess (PET-MAD or PET-OMat) where that lies near the starting structure, and from the starting structure too where the guess goes far. A few collinear magnetic orders are tried wherever a moment survives, and the relaxation keeps the starting symmetry unless such an order lowers it. All this is at 0 K, for perfectly ordered crystals, without zero-point energy, spin–orbit coupling, a Hubbard U or long-range dispersion forces."}, "values": {"volume_Å3_per_atom": 11.53, "density_g_per_cm3": 8.51, "formation_energy_eV_per_atom": -0.067, "band_gap_eV": 0.0, "magnetic_order": "antiferromagnetic", "net_spin_moment_μB_per_formula_unit": 0.0, "largest_atomic_spin_moment_μB": 2.3}, "structure": {"cell": {"a": 5.693}, "sites": [["Fe", "8c", 0.25, 0.25, 0.25], ["Mn", "4a", 0, 0, 0], ["Ga", "4b", 0.5, 0.5, 0.5]], "relaxed_in": "PBE", "starting_structure": "a calculated one from the Materials Project", "before_relaxation": {"space_group": "Fm-3m", "cell": {"a": 5.693}, "sites": [["Fe", "8c", 0.25, 0.25, 0.25], ["Mn", "4a", 0, 0, 0], ["Ga", "4b", 0.5, 0.5, 0.5]]}}, "notes_on_the_results": {"notes": ["Relaxed Fe₂MnGa: space group Fm-3m, 4 atoms in the primitive cell, 11.53 Å³ per atom, 8.51 g/cm³", "Neighbours: Fe has 4 Ga at 2.47 Å, 4 Mn at 2.47 Å and 6 Fe at 2.85 Å. Mn has 8 Fe at 2.47 Å and 6 Ga at 2.85 Å. Ga has 8 Fe at 2.47 Å and 6 Mn at 2.85 Å.", "Formation energy: −0.067 eV per atom, from ferromagnetic bcc Fe (space group Im-3m), α-Mn (space group I-43m, taken as ferrimagnetic, unlike the real metal) and α-Ga (space group Cmce).", "Magnetism: antiferromagnetic, with no net moment. Spins are opposed in 2/3 of the Mn–Mn pairs at 4.03 Å and in none at 5.69 Å. The spins form alternating (100) layers, 2.8 Å apart. The moments within atomic spheres, whose radii are about 0.4 of each atom's shortest bond and so grow with it, are Mn ±2.30 μB.", "This is the lowest state found from 13 collinear starts. On the structure relaxed from parallel spins, rougher runs with fewer k-points give the states these energies in meV per Mn, by the share of Mn–Mn pairs that are opposed: this order (2/3 at 4.03 Å), −18.0; half at 4.03 Å, −16.1; parallel, 0; no moments, +731. With the full k-points, and relaxed only where that promised a gain, this state lies 17.9 meV per Mn below parallel spins. Relaxing this order promised next to no gain, so its structure is the one to which the parallel start relaxed.", "Band gap (PBE): none, as the valence and conduction bands overlap, by at least 0.19 eV. The density of states at the Fermi level, averaged over about 0.1 eV, is 0.22 per eV per atom."]}, "run_times": {"this_calculation": ["The learned potential PET-OMat, first guess at the structure, which DFT may not use (4 atoms): 9 s on 4 vCPUs (AMD EPYC).", "PBE single point, 16 runs: from 4 s (4 atoms, 6×6×6 k-mesh, spin-polarised) to 14 s (8 atoms, 432 k-points, spin-polarised, light settings) on 4 vCPUs (AMD EPYC), summing to 87 s.", "PBE single point (8 atoms, 2,744 k-points, spin-polarised): 11 s on 16 vCPUs (AMD EPYC).", "PBE relaxation, 4 runs (4 atoms, spin-polarised): from 6 s (9×9×9 k-mesh, 5 steps) to 17 s (9×9×9 k-mesh, 7 steps) on 4 vCPUs (AMD EPYC), summing to 49 s.", "PBE relaxation (4 atoms, 5,488 k-points, spin-polarised, 4 steps): 5 s on 16 vCPUs (AMD EPYC).", "PBE single point with band energies, 4 runs (8 atoms, 2,744 k-points, spin-polarised): from 9 s (bands at 7 k-points) to 40 s (bands at 348 k-points) on 16 vCPUs (AMD EPYC), summing to 86 s.", "Together these used 37 vCPU-minutes."]}}